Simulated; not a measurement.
{"formula": "Cd2SnSiAs4", "space_group": "I-4", "property": "Raman spectrum", "method": {"name": "harmonic modes at Γ, from force constants by displacements in r²SCAN+rVV10, and Born charges and Raman tensors by perturbation theory in r²SCAN, with Placzek's formula for a powder's areas at 532 nm and 300 K, off resonance", "program": "The DFT code, with our own scripts for the modes, their symmetries and their areas", "known_error": "In our tests on 40 insulators, half of 110 measured Raman lines were met within 1.4%, and nine in ten within 7%."}, "notes": ["Strongest means of largest area. Widths aren't calculated, and a narrow line may stand taller.", "Stability away from Γ wasn't calculated.", "The values leave out spin–orbit coupling."], "caution": "Some of these results are doubtful; see the notes after them.", "values": {"lines_allowed_by_symmetry": 15, "strongest_line_cm-1": null, "strongest_line_percent_of_area": null, "strongest_line_efficiency_1e-9_per_cm_per_sr": null, "total_efficiency_1e-9_per_cm_per_sr": null, "lines": [{"frequency_cm-1": 45, "symmetry": "E", "area_percent_of_strongest": null, "kinetic_energy_and_motion": "Cd 60%, As 32%"}, {"frequency_cm-1": 66, "symmetry": "B", "area_percent_of_strongest": null, "kinetic_energy_and_motion": "Cd 46%, Sn 31%, As 23%"}, {"frequency_cm-1": 75, "symmetry": "B", "area_percent_of_strongest": null, "kinetic_energy_and_motion": "Cd 70%, As 21%"}, {"frequency_cm-1": 90, "symmetry": "E", "area_percent_of_strongest": null, "kinetic_energy_and_motion": "As 35%, Sn 31%, Cd 28%"}, {"frequency_cm-1": 159, "symmetry": "E", "area_percent_of_strongest": null, "kinetic_energy_and_motion": "Cd 46%, As 36%"}, {"frequency_cm-1": 181, "symmetry": "A", "area_percent_of_strongest": null, "kinetic_energy_and_motion": "As 100%"}, {"frequency_cm-1": 186, "symmetry": "A", "area_percent_of_strongest": null, "kinetic_energy_and_motion": "As 100%"}, {"frequency_cm-1": 189, "symmetry": "B", "area_percent_of_strongest": null, "kinetic_energy_and_motion": "As 42%, Cd 28%, Sn 25%"}, {"frequency_cm-1": 195, "symmetry": "E", "area_percent_of_strongest": null, "kinetic_energy_and_motion": "As 69%, Cd 30%"}, {"frequency_cm-1": 199, "symmetry": "B", "area_percent_of_strongest": null, "kinetic_energy_and_motion": "As 79%, Cd 18%"}, {"frequency_cm-1": 213, "symmetry": "A", "area_percent_of_strongest": null, "kinetic_energy_and_motion": "As 100%"}, {"frequency_cm-1": 226, "symmetry": "E", "area_percent_of_strongest": null, "kinetic_energy_and_motion": "As 64%, Sn 34%"}, {"frequency_cm-1": 234, "symmetry": "B", "area_percent_of_strongest": null, "kinetic_energy_and_motion": "As 72%, Sn 24%"}, {"frequency_cm-1": 371, "symmetry": "B", "area_percent_of_strongest": null, "kinetic_energy_and_motion": "Si 81%, As 18%; stretches Si–As"}, {"frequency_cm-1": 377, "symmetry": "E", "area_percent_of_strongest": null, "kinetic_energy_and_motion": "Si 81%, As 19%; stretches Si–As"}], "optical_modes_by_where_symmetry_allows_them": {"Raman": "3A", "Raman and infrared": "6B + 6E"}, "mean_electronic_permittivity": 12.61}, "structure": {"cell": {"a": 5.999, "c": 11.454}, "sites": [["Cd", "2a", 0, 0, 0], ["Cd", "2c", 0, 0.5, 0.25], ["Sn", "2b", 0, 0, 0.5], ["Si", "2d", 0, 0.5, 0.75], ["As", "8g", 0.228, 0.2697, 0.6333]], "relaxed_in": "r²SCAN+rVV10", "starting_structure": "a calculated one, made by putting other elements into a structure from the Materials Project or the Crystallography Open Database and relaxing it with the learned potential PET-OMat"}, "ground_state": {"method": "r²SCAN+rVV10", "program": "dft", "energy_above_hull_meV_per_atom": 2, "magnetic_order": "none"}, "notes_on_the_results": {"notes": ["In r²SCAN+rVV10 the least direct gap is only 0.58 eV, which is too small for us to rely on a response of third order.", "The program's own bound on the numerical error of the Raman tensors, in r²SCAN, stayed over a quarter of their largest entry on the meshes that were tried. That happens where the bands are light and the gap is narrow, and here the gap on the k-mesh is about 0.6 eV. So the lines' areas are unsettled, and nothing that rests on them counts as a value.", "Its lines under 50 cm⁻¹ aren't counted among the strongest, in the shares or in the efficiencies. They lie close to the laser's own line, and their areas go nearly as the inverse square of an unsure frequency. As calculated, and in percent of the strongest line above 50 cm⁻¹, the area is 49 at 45 cm⁻¹.", "By the unsettled areas, the line of largest area above 50 cm⁻¹, at 186 cm⁻¹ and of symmetry A, has an efficiency of 6723 × 10⁻⁹ per cm and steradian, and 31% of the area of all the transverse lines above 50 cm⁻¹. Together, they have 21681 in the same unit.", "The Raman tensors hadn't settled with the k-points and the real-space grids. The DFT code bounds their error by 33% of the largest entry, and a strength goes as their square.", "With a least direct gap of only 0.58 eV in r²SCAN+rVV10, the Raman strengths are rough, and in our test a gap of 1.2 eV gave ZnO the wrong strongest line. They grow fast as a gap narrows, so any error in the gap shows in them, and a laser of 2.33 eV that is near the real gap, or above it, gives other strengths, by resonance.", "Polar modes are given at their transverse frequencies, with only the Raman area that is scattered within about 15 cm⁻¹ of those. Their longitudinal and oblique waves scatter at other frequencies, up to 385 cm⁻¹, and are left out of the lines, the total and the shares.", "The remaining notes are on the crystal's structure and ground state.", "At its size, the gap in r²SCAN+rVV10 is typically 20 to 40% too narrow, by our tests, and can be under half the real one."]}, "run_times": {"this_property": ["r²SCAN+rVV10 finite-difference Γ-point phonons with their ground state (8 atoms, 200 k-points): 3.3 min on 16 vCPUs (AMD EPYC).", "r²SCAN DFPT permittivity and Born charges with their ground state (8 atoms, 200 k-points, 5,280-point non-uniform k-mesh for the field's response in a reduced basis): 23 min on 32 vCPUs (AMD EPYC).", "r²SCAN DFPT Raman tensors and χ⁽²⁾ with their ground state, 2 runs (8 atoms, 1,200-point non-uniform k-mesh for the field's response in a reduced basis): 1.7 h (5×5×5 k-mesh) and 2.2 h (4×4×4 k-mesh) on 32 vCPUs.", "Together these used 141 vCPU-hours."]}}